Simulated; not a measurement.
{"formula": "SeS", "space_group": "Fddd", "property": "spin–orbit splittings at the band edges", "method": {"name": "r²SCAN with spin–orbit coupling", "program": "dft", "known_error": "In our tests on 11 semiconductors with no atom heavier than tellurium, r²SCAN's split-off energies were typically 5% under the measured ones (in Carrier and Wei, arXiv:cond-mat/0403409), while its gaps are usually too narrow, and its spin splittings have had only one test against measurement (Sakano et al., arXiv:1205.3005)."}, "notes": ["The bands, and so the gap, were made self-consistent with spin–orbit coupling, with no atom moved.", "The crystal has an inversion, which with time reversal keeps every level twofold, so no band's spins are split.", "Coordinates of k are in the reciprocal axes of the conventional cell.", "The remaining notes are on the crystal's structure and ground state.", "The gap in r²SCAN+rVV10 is typically 20 to 30% too narrow, by our tests."], "structure": {"origin_choice": 2, "cell": {"a": 5.032, "b": 11.801, "c": 19.114}, "sites": [["Se", "16g", 0.125, 0.125, 0.3066], ["S", "16f", 0.125, 0.2699, 0.125]], "relaxed_in": "r²SCAN+rVV10", "starting_structure": "a calculated one from the Alexandria database"}, "values": {"r²SCAN_gap_without_the_coupling_eV": 1.32, "r²SCAN_gap_with_the_coupling_eV": 1.32, "valence_top_at": "Γ", "conduction_bottom_at": "near k = (0, 0.5, 0)", "valence_spin_splitting_meV": 0, "valence_spin_splitting_coefficient_α_eV_Å": 0, "conduction_spin_splitting_meV": 0, "conduction_spin_splitting_coefficient_α_eV_Å": 0}, "ground_state": {"method": "r²SCAN+rVV10", "program": "dft", "energy_above_hull_meV_per_atom": 134, "magnetic_order": "none"}, "notes_on_the_results": {"notes": ["Without the coupling, neither edge is a threefold level that lies clear of the other bands, so no split-off energy is given.", "The remaining notes are on the crystal's structure and ground state.", "Another structure of this formula, one built by analogy with a form of TeSe, in space group P1, lies 92 meV per atom below the crystal."]}, "run_times": {"this_property": ["r²SCAN single point, 2 runs (8 atoms): 8 s (48 k-points) and 17 s (160 k-points) on 4 vCPUs (AMD EPYC).", "r²SCAN single point with band energies, 2 runs (8 atoms, 48 k-points): 11 s (bands at 22 k-points) and 20 s (bands at 72 k-points) on 4 vCPUs (AMD EPYC).", "r²SCAN+SOC single point with band energies (8 atoms, 48 k-points, with a search for the band edges over many further k-points): 10 s on 16 vCPUs (AMD EPYC).", "Together these used 6.4 vCPU-minutes."]}}